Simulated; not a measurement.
{"formula": "ScZrCS", "space_group": "P-3m1", "property": "electric field gradients and quadrupole couplings", "method": {"name": "r²SCAN", "program": "dft", "known_error": "In our tests on 74 crystals, 83 quadrupole couplings of various elements lay typically 10% from the measured ones, and within 25% four times in five, though small ones can be far off."}, "notes": ["The gradients are for atoms at rest. Vzz is the tensor's principal value of largest size. A coupling is the size of eQVzz/h, for the isotope's tabulated quadrupole moment Q (Stone, IAEA, INDC(NDS)-0833, 2021). A site's number counts its element's sites in the structure's order."], "values": {"sites": {"Sc": {"Vzz_1e21_V_per_m2": 0.58, "asymmetry": 0.0, "Vzz_axis": "along c", "isotope": "45Sc", "quadrupole_coupling_size_MHz": 3.1, "highest_NQR_line_MHz": 0.665}, "Zr": {"Vzz_1e21_V_per_m2": 0.19, "asymmetry": 0.0, "isotope": "91Zr", "quadrupole_coupling_size_MHz": 0.817, "highest_NQR_line_MHz": 0.245}, "C1": {"Vzz_1e21_V_per_m2": 0.48, "asymmetry": 0.0}, "C2": {"Vzz_1e21_V_per_m2": 0.39, "asymmetry": 0.0}, "S": {"Vzz_1e21_V_per_m2": 2.11, "asymmetry": 0.0, "isotope": "33S", "quadrupole_coupling_size_MHz": 3.54, "highest_NQR_line_MHz": 1.77}}}, "structure": {"cell": {"a": 3.44, "c": 12.059}, "sites": [["Sc", "2d", "1/3", "2/3", 0.1], ["Zr", "2d", "1/3", "2/3", 0.3984], ["C", "1a", 0, 0, 0], ["C", "1b", 0, 0, 0.5], ["S", "2d", "1/3", "2/3", 0.7502]], "relaxed_in": "r²SCAN", "starting_structure": "a calculated one from the Open Quantum Materials Database"}, "ground_state": {"method": "r²SCAN", "program": "dft", "energy_above_hull_meV_per_atom": 30, "magnetic_order": "none"}, "notes_on_the_results": {"notes": ["At Zr, C1, C2 and S, a coarser mesh of k-points may change the gradient by up to a quarter, or by 0.04 × 10²¹ V/m² where it is small."]}, "run_times": {"this_property": ["r²SCAN single point with electric field gradients, 2 runs (8 atoms): 9 s (1,800 k-points) and 13 s (3,888 k-points) on 16 vCPUs (AMD EPYC)."]}}